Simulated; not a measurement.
{"formula": "Y3TaO7", "space_group": "C222_1", "property": "thermal expansion", "method": {"name": "the quasi-harmonic approximation to first order (Grüneisen's relation), by finite displacements in r²SCAN", "program": "The DFT code for the forces and stresses, with our own scripts for the phonons and their sums", "known_error": "In our test of r²SCAN on 31 insulators without moments, mostly simple and all bonded in three dimensions, the mean coefficient near 300 K was typically 9% from the measured one, and nine in ten were within 20%, while the seven whose axes were compared, all uniaxial, were typically 1 × 10⁻⁶/K off along an axis and 4 at worst, which a crystal that expands more may exceed."}, "notes": ["The phonons are frozen waves at 3 special wavevectors, in supercells of up to 88 atoms, with the crystal pulled and pushed by up to 0.8%.", "The modes and the stiffness are kept as at 0 K, so above 300 K a real crystal's coefficient usually rises further than these do.", "The full quasi-harmonic approximation, which lets the crystal soften as it swells and here, as a simplification, takes each frequency as a straight line in the strain, tends to overshoot in insulators.", "The listed modes are at the volume of 0 K, and their Grüneisen parameters are for pressure from all sides. A single mode's is less sure than a group's, above all at a low frequency.", "Left out are defects, melting and other changes of phase, and any anharmonicity beyond the modes' shift with strain.", "A mean coefficient is over the directions, and at one temperature unless a range is named. The bulk moduli are Reuss's bound. Those at 0 and 300 K are the static lattice's at those temperatures' volumes, so they have only the softening that comes from swelling. The modes are grouped by frequency, and their Grüneisen parameters are weighted by heat capacity. Those, the thermal pressures and any compliances are at the volume of 0 K with zero-point motion, and the mean coefficient is the thermal pressure over three times the modulus there.", "Wavevectors q are in the reciprocal axes of the conventional cell.", "The values leave out spin–orbit coupling.", "The remaining notes are on the crystal's structure and ground state.", "In a wide-gap oxide of Ti, V, Nb, Ta, Mo or W, the gap in r²SCAN is typically 0 to 15% below the measured edge of absorption, by our tests."], "caution": "Some of these results are doubtful; see the notes after them.", "values": {"mean_linear_expansion_at_300_K_1e-6_per_K": 4.2, "expansion_by_axis_at_300_K_1e-6_per_K": {"a": -6.2, "b": 6.3, "c": 12.5}, "thermal_pressure_by_axis_at_300_K_MPa_per_K": {"a": 0.68, "b": 2.7, "c": 4.0}, "compliances_at_0_K_per_TPa": {"S11": 7.2, "S22": 4.09, "S33": 4.22, "S12": -1.09, "S13": -2.06, "S23": -1.02}, "mean_linear_expansion_by_temperature_1e-6_per_K": {"100 K": null, "200 K": 3.0, "300 K": 4.2, "400 K": 4.8, "500 K": 5.1, "700 K": 5.5, "1000 K": 5.6, "1300 K": 5.7}, "mean_linear_expansion_from_300_to_1000_K_1e-6_per_K": 5.3, "fully_quasi_harmonic_expansion_at_300_K_1e-6_per_K": 4.3, "mean_gruneisen_parameter_at_300_K": 0.72, "mean_frequency_by_third_of_the_modes_cm-1": {"lowest": 138, "middle": 300, "highest": 560}, "gruneisen_parameter_by_third_of_the_modes": {"lowest": -0.1, "middle": 1.3, "highest": 1.1}, "part_of_mean_expansion_by_third_of_the_modes_1e-6_per_K": {"lowest": -0.1, "middle": 2.8, "highest": 1.6}, "thermal_pressure_at_300_K_MPa_per_K": 1.8, "zero_point_swelling_percent_of_volume": 0.54, "volume_at_300_K_Å3_per_atom": 13.39, "density_at_300_K_g_per_cm3": 6.31, "static_bulk_modulus_GPa": 142, "bulk_modulus_at_0_K_GPa": 140, "bulk_modulus_at_300_K_GPa": 138, "heat_capacity_at_constant_pressure_at_300_K_J_per_K_mol_atoms": 19.8, "specific_heat_at_300_K_J_per_g_K": 0.389, "calculated_wavevectors": [{"at": "q = (0, 0, 1/4)", "percent_of_zone": 25.0, "modes_as_cm-1_and_gruneisen_parameter": [[42, 0.3], [44, 1.1], [76, 0.9], [87, -2.1], [100, -1.0], [101, -2.6], [112, -1.6], [115, 0.2], [119, -0.6], [130, 0.0], [134, 0.2], [135, 0.3], [146, -2.7], [150, 1.4], [156, 0.8], [168, 1.5], [182, 0.48], [183, 1.49], [186, 0.59], [196, 1.85], [198, 0.85], [209, 1.51], [213, 1.74], [224, 2.3], [231, 2.45], [240, 1.68], [251, 1.92], [266, -0.86], [274, -0.65], [276, 1.35], [286, 1.98], [299, 1.9], [301, 1.53], [311, 1.26], [315, 0.91], [320, 1.97], [320, 1.08], [327, 1.75], [334, 1.98], [349, 1.05], [353, 1.09], [370, 0.83], [381, 1.44], [390, 2.08], [399, 0.79], [413, 0.83], [417, 0.57], [433, 1.31], [441, 1.5], [442, 0.89], [465, 1.45], [470, 1.4], [483, 1.41], [487, 1.41], [510, 0.51], [528, 0.89], [559, 1.36], [574, 1.4], [585, 1.27], [599, 1.29], [666, 0.63], [683, 0.86], [701, 0.7], [724, 0.78], [814, 0.63], [879, 0.58]]}, {"at": "q = (1/2, 1/2, 1/4)", "percent_of_zone": 50.0, "modes_as_cm-1_and_gruneisen_parameter": [[56, -3.0], [63, -4.9], [76, -3.2], [90, -0.9], [91, -0.1], [101, -0.3], [111, -0.1], [112, 0.9], [126, -0.2], [128, 0.5], [137, 0.8], [144, 1.0], [149, 0.5], [151, 0.9], [155, 0.9], [167, 0.7], [187, 0.86], [191, 1.53], [199, 2.1], [201, 1.38], [207, 1.27], [209, 1.22], [216, 1.31], [223, 0.9], [228, 1.83], [239, 1.77], [253, 1.52], [262, 1.06], [269, 1.25], [277, 0.74], [281, 1.44], [284, 1.28], [291, 1.27], [307, -0.03], [314, 1.47], [323, 1.78], [326, 1.32], [330, 1.26], [333, 1.67], [347, 1.45], [353, 1.6], [364, 1.53], [368, 1.17], [387, 1.14], [392, 1.31], [415, 1.23], [417, 0.39], [425, 1.26], [428, 1.12], [452, 1.2], [458, 1.39], [479, 1.22], [484, 1.37], [499, 1.17], [514, 0.77], [537, 0.93], [570, 1.2], [588, 1.41], [610, 1.41], [613, 1.42], [664, 0.86], [674, 0.78], [700, 0.68], [717, 0.6], [810, 0.61], [877, 0.56]]}, {"at": "q = (0, 1, 1/4)", "percent_of_zone": 25.0, "modes_as_cm-1_and_gruneisen_parameter": [[48, -11.0], [95, -1.3], [98, 0.1], [99, -1.5], [105, -1.4], [108, 0.6], [112, 0.9], [116, 0.5], [123, -0.1], [124, -1.9], [127, 1.1], [133, -0.3], [144, 0.8], [149, -2.5], [158, 1.1], [163, 0.2], [166, -0.3], [170, 1.35], [182, 1.17], [200, 1.62], [202, 1.1], [220, 1.7], [226, 2.41], [227, 2.01], [230, 1.19], [239, 2.15], [246, 1.88], [258, 1.76], [267, 1.49], [275, 1.17], [292, 0.98], [294, -0.16], [301, 0.19], [307, 0.76], [307, 1.43], [328, 1.82], [334, 1.2], [334, 0.99], [336, 1.15], [339, 1.11], [347, 1.4], [357, 1.68], [374, 1.59], [377, 1.85], [384, 1.32], [390, 2.56], [424, 1.09], [432, 0.37], [437, 1.52], [442, 1.11], [468, 0.79], [485, 1.19], [496, 1.26], [499, 1.49], [527, 0.8], [550, 0.93], [575, 1.72], [580, 1.35], [615, 1.14], [632, 1.46], [650, 0.88], [676, 0.73], [699, 0.66], [709, 0.39], [812, 0.59], [875, 0.56]]}]}, "measured": ["Measured: volume 13.17 Å³/atom (diffraction)."], "structure": {"cell": {"a": 7.505, "b": 10.491, "c": 7.432}, "sites": [["Y", "4a", -0.0324, 0, 0], ["Y", "8c", 0.2328, 0.2675, 0.2579], ["Ta", "4a", 0.4982, 0, 0], ["O", "4b", 0, 0.1396, 0.25], ["O", "4b", 0, 0.433, 0.25], ["O", "4b", 0, 0.8712, 0.25], ["O", "8c", 0.1804, 0.3717, 0.5425], ["O", "8c", 0.2046, 0.3772, 0.9755]], "relaxed_in": "r²SCAN", "starting_structure": "a measured one from the Crystallography Open Database"}, "ground_state": {"method": "r²SCAN", "program": "dft", "energy_above_hull_meV_per_atom": 0, "magnetic_order": "none"}, "notes_on_the_results": {"notes": ["As a check, a set that samples the zone more coarsely (one special wavevector, in a supercell of 44 atoms) gives a mean coefficient of 4.0 × 10⁻⁶/K and a mean Grüneisen parameter of 0.68, both at 300 K. Along an axis the two sets' coefficients differ by up to 0.4 × 10⁻⁶/K. Both sets were chosen from the lattice alone, since none of the learned potentials could guide the choice.", "At 100 K these wavevectors give a mean coefficient of 0.6 × 10⁻⁶/K, which may be far off and isn't counted as a result, since they stand poorly for the lowest modes.", "In the coarser set of wavevectors, the Grüneisen parameters of the groups of modes differ by up to 0.10, and their mean frequencies by up to 1%.", "Modes with a negative Grüneisen parameter, which stiffen as the crystal swells, take 1.6 × 10⁻⁶/K from the mean coefficient, which is 28% of what the rest adds. In the coarser set that share is 33%. They lie at 86 cm⁻¹ on average, with 50% of their kinetic energy on Y.", "In DFT the crystal has no imaginary mode at the wavevectors that were calculated for these numbers, at the volume that it has at rest. But in the learned potentials PET-OMAD, PET-MAD and PET-OMat, which relax the structure in place of DFT, the crystal has imaginary modes of 43i, 36i and 35i cm⁻¹ at rest or under a slight strain. None of the distortions that DFT tried, which a separate search in learned potentials chose and which were frozen in with nothing relaxed, lowers its energy by as much as 0.3 meV per atom. If it has a very soft mode after all, so few wavevectors miss what that adds.", "A separate calculation of its harmonic spectrum, by frozen waves, found no imaginary mode at its own wavevectors."]}, "run_times": {"this_property": ["The learned potential PET-OMAD, relaxation, and quasi-harmonic phonons in supercells (22-atom unit cell): 4.3 min on 4 vCPUs (Intel Xeon).", "The learned potential PET-MAD, relaxation, and quasi-harmonic phonons in supercells (22-atom unit cell): 7.3 min on 4 vCPUs (Intel Xeon).", "The learned potential PET-OMat, relaxation, and quasi-harmonic phonons in supercells (22-atom unit cell): 4.9 min on 4 vCPUs (Intel Xeon).", "The learned potential PET-MAD, search for soft phonons and shears in small supercells, with nothing relaxed (22-atom unit cell, 6 irreducible q-points): 64 s on 4 vCPUs (Intel Xeon).", "The learned potential PET-OMat, search for soft phonons and shears in small supercells, with nothing relaxed (22-atom unit cell, 6 irreducible q-points): 43 s on 4 vCPUs (Intel Xeon).", "r²SCAN single point, 605 runs: from 12 s (22 atoms, 128 k-points) to 61 s (88 atoms, 16 k-points) on 16 vCPUs (AMD EPYC), summing to 5.0 h.", "r²SCAN single point, 44 runs (22 atoms, 72 k-points): 21 to 30 s each on 4 vCPUs (AMD EPYC), summing to 18 min.", "Together these used 83 vCPU-hours."]}}